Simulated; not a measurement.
{"material": "LaZn on β-Ga₂O₃(100)", "family": "contacts to zinc oxide and gallium oxide", "design": {"semiconductor": "beta-Ga2O3", "face": "(100)", "contact": "LaZn"}, "name": "LaZn on β-Ga₂O₃(100)", "semiconductor": "beta-Ga2O3", "semiconductor_face": "(100)", "contact": "LaZn", "contact_structure": "relaxed from COD 9008827", "contact_space_group": "Pm-3m", "spin": "none, so any magnetic order is left out", "terminating_element": null, "segregated_element": null, "method": "Periodic cells of alternating semiconductor and contact, each with two interfaces and its own orientation of the contact, which takes the strain. The learned potential PET-MAD chose each cell's endings and arrangement. The DFT code then relaxed all but the semiconductor's middle in r²SCAN (PAW, 480 eV). A barrier joins r²SCAN's Fermi level to the bulk's HSE06 band edges through the electrostatic potential in that middle. It and the interface energy are means of the cell's two interfaces. The interface energy is against the bulk semiconductor and the strained contact, whose strain energy is the learned potential's, at the chemical potentials given, which are in the middle of any range that is left free, and against the pure element for any added atoms. That with no reservoir has each cell at the potentials that favour it least, of those that the two crystals allow. A relaxation has settled once its forces are under 0.12 eV/Å and the next step promises under 0.03 eV, or once they are under 0.35 eV/Å and two steps have gained under 0.03 eV.", "check_against_measurements": {"summary": "This method failed its comparison with measurements on such contacts. Against published electron barriers of 28 contacts on ZnO and β-Ga₂O₃, it was 0.57 eV off (root mean square), and 0.28 eV too low on average. The difference between two contacts was 0.75 eV off, which is worse than the 0.25 eV of predicting none, as it makes barriers vary with the metal far more than measured ones do. Compounds and interface energies are unchecked. That comparison came before the search was made to favour stoichiometric faces, and a rerun of most of its cases was still worse than predicting none. The calculated gaps of ZnO and β-Ga₂O₃ are only 2.50 and 4.19 eV, against a measured 3.35 (as quoted in Allen's thesis, University of Canterbury, 2008) and 4.88 (as quoted by Mock et al., Physical Review B 96, 245205, 2017), so hole barriers are probably too low. So these values are this method's, and aren't known to be a real contact's.", "properties": {}}, "notes": ["every interface is clean and at 0 K; the search lets the outer 3 to 4 Å of each crystal mix, which for a reactive metal can take up most or all of the contact, as that may be only 11 Å thick", "the search is short and can miss the lowest arrangement, and the barriers have no image lowering or band bending", "the k-mesh is shifted to leave out the zone's centre, so states at a band's very edge aren't sampled; a negative barrier means that the Fermi level lies in the band, and its size is rough", "in choosing the cells, any more or less O than a stoichiometric face has was priced at whichever end of the semiconductor's range of chemical potentials favours it least"], "caution": "Some of these results are doubtful; see the notes after them.", "electron_barrier_eV": 0.01, "hole_barrier_eV": 4.18, "hse06_band_gap_eV": 4.19, "interface_energy_J_per_m2": -4.12, "interface_energy_with_no_reservoir_J_per_m2": -2.37, "values_are": "means over the cells", "cells_without_a_result": 0, "barrier_standard_error_eV": 0.27, "barrier_standard_error_is": "from the 0.27 eV by which such a contact's cells usually scatter", "chemical_potentials_against_the_elements_eV": {"Ga": -2.61, "O": -1.74, "La": -0.34, "Zn": -0.34}, "cells": [{"contact_face": "(100)", "contact_strains_percent": [2.4, -2.1], "area_angstrom2": 70.6, "formula": "Ga71La22O114Zn15", "electron_barrier_eV": 0.01, "hole_barrier_eV": 4.18, "interface_energy_J_per_m2": -4.12, "rough_electron_barriers_at_the_semiconductors_upper_and_lower_faces_from_the_field_in_its_middle_eV": [-0.14, 0.16], "k_mesh": [4, 4, 1], "largest_force_eV_per_angstrom": 0.069, "relaxation_settled": true, "thickest_mixed_layer_angstrom": 5.6, "contact_atoms": 37, "contact_atoms_over_3.6_angstrom_from_the_semiconductors": 9, "structure_from_the_learned_potential": {"lattice_angstrom": [[6.077, 5.808, 0.0], [-6.077, 5.808, 0.0], [2.191, -2.081, 43.553]], "species": ["Zn", "Zn", "Zn", "Zn", "Ga", "Zn", "O", "La", "La", "La", "O", "O", "O", "O", "La", "O", "O", "O", "La", "Ga", "La", "Ga", "O", "O", "O", "O", "O", "O", "Ga", "Ga", "O", "O", "O", "Ga", "Ga", "Ga", "Ga", "Ga", "Ga", "O", "O", "O", "O", "O", "O", "O", "O", "Ga", "Ga", "Ga", "Ga", "Ga", "Ga", "O", "Ga", "Ga", "O", "O", "O", "O", "O", "O", "O", "O", "O", "O", "O", "O", "O", "O", "O", "Ga", "Ga", "Ga", "Ga", "Ga", "Ga", "Ga", "Ga", "O", "O", "O", "O", "O", "O", "O", "O", "Ga", "Ga", "Ga", "Ga", "Ga", "Ga", "Ga", "Ga", "O", "O", "O", "O", "O", "O", "O", "O", "O", "O", "O", "O", "O", "O", "O", "O", "Ga", "Ga", "Ga", "Ga", "Ga", "Ga", "Ga", "Ga", "O", "O", "O", "O", "O", "O", "O", "O", "Ga", "Ga", "Ga", "Ga", "Ga", "Ga", "Ga", "Ga", "O", "O", "O", "O", "O", "O", "O", "O", "O", "O", "O", "O", "O", "O", "Ga", "Ga", "O", "O", "Ga", "Ga", "Ga", "Ga", "Ga", "Ga", "O", "O", "O", "O", "O", "O", "O", "O", "Ga", "Ga", "Ga", "Ga", "Ga", "Ga", "O", "Ga", "O", "Ga", "O", "O", "O", "O", "O", "O", "La", "O", "O", "La", "O", "O", "Ga", "La", "Ga", "O", "O", "O", "La", "O", "O", "Zn", "La", "La", "Zn", "Ga", "Zn", "Zn", "Ga", "Zn", "La", "La", "La", "La", "La", "Zn", "Zn", "Zn", "Zn", "Zn", "La", "La", "La", "La", "La"], "cartesian_positions_angstrom": [[2.273, 7.745, -18.172], [-2.574, 4.568, -18.145], [-0.492, 8.121, -17.67], [0.944, 3.22, -17.871], [-2.528, 6.68, -16.71], [3.499, 3.467, -16.839], [0.305, 3.403, -15.848], [1.195, 5.54, -15.82], [-1.491, 2.003, -15.878], [-4.566, 4.481, -15.423], [2.907, 4.22, -15.09], [-3.227, 6.361, -14.891], [-0.151, 0.311, -14.894], [-2.473, 3.712, -14.502], [1.513, 2.338, -14.054], [0.227, 6.139, -13.832], [2.966, 6.921, -13.91], [0.498, 9.063, -13.694], [4.501, 4.676, -13.401], [1.296, 7.481, -13.124], [-1.834, 6.001, -13.0], [-2.283, 2.624, -12.939], [-2.63, 8.383, -12.888], [-0.421, 2.683, -12.741], [1.214, 7.343, -11.23], [1.621, 4.245, -11.147], [1.564, 1.597, -11.111], [-1.451, 9.938, -11.026], [0.118, 3.062, -10.954], [-2.97, 8.649, -10.912], [-1.471, 7.318, -10.885], [-1.454, 4.437, -10.903], [1.412, 10.093, -10.904], [-3.082, 3.249, -10.805], [-0.028, 8.762, -10.632], [4.551, 6.101, -10.241], [1.57, 5.8, -10.114], [-4.655, 5.924, -9.99], [-1.48, 5.883, -9.713], [3.054, 5.865, -9.06], [0.009, 2.891, -9.036], [-0.082, 0.047, -8.978], [-3.052, 2.888, -8.957], [-3.122, 5.856, -8.956], [3.046, 2.886, -8.956], [0.146, 5.86, -8.947], [0.011, 8.662, -8.794], [-1.494, 2.9, -7.921], [1.523, 2.918, -7.907], [-1.564, 8.758, -7.816], [1.552, 8.735, -7.788], [3.041, 5.75, -7.081], [-0.02, 11.561, -7.05], [-1.507, 4.546, -7.118], [-3.06, 5.754, -7.014], [0.044, 5.725, -7.012], [1.54, 4.501, -6.991], [4.538, 4.543, -6.953], [-4.561, 4.537, -6.954], [4.55, 7.168, -6.912], [-1.528, 7.136, -6.908], [-4.576, 7.165, -6.903], [1.549, 7.139, -6.87], [-3.029, 5.959, -5.064], [0.001, 0.157, -5.071], [-0.008, 5.953, -5.073], [3.04, 5.961, -5.069], [-3.038, 8.578, -4.931], [0.0, 2.77, -4.931], [0.0, 8.578, -4.931], [3.038, 8.578, -4.931], [-1.519, 7.369, -4.864], [1.519, 1.561, -4.864], [1.519, 7.369, -4.864], [-1.519, 1.561, -4.864], [-3.038, 4.38, -4.054], [0.0, 10.188, -4.054], [0.0, 4.38, -4.054], [3.038, 4.38, -4.054], [-1.519, 4.423, -3.02], [-4.557, 4.423, -3.02], [1.519, 4.423, -3.02], [4.557, 4.423, -3.02], [-1.519, 7.234, -2.931], [-4.557, 7.234, -2.931], [1.519, 7.234, -2.931], [4.557, 7.234, -2.931], [0.0, 7.276, -1.897], [-3.038, 7.276, -1.897], [3.038, 7.276, -1.897], [0.0, 1.469, -1.897], [-1.519, 4.288, -1.087], [1.519, 10.096, -1.087], [1.519, 4.288, -1.087], [-1.519, 10.096, -1.087], [0.0, 3.079, -1.02], [-3.038, 3.079, -1.02], [3.038, 3.079, -1.02], [0.0, 8.886, -1.02], [0.0, 5.69, -0.913], [-3.038, 5.69, -0.913], [3.038, 5.69, -0.913], [0.0, 11.498, -0.913], [-1.519, 4.504, 0.913], [-4.557, 4.504, 0.913], [1.519, 4.504, 0.913], [4.557, 4.504, 0.913], [-1.519, 7.116, 1.02], [-4.557, 7.116, 1.02], [1.519, 7.116, 1.02], [4.557, 7.116, 1.02], [0.0, 5.907, 1.087], [-3.038, 5.907, 1.087], [3.038, 5.907, 1.087], [0.0, 0.099, 1.087], [-1.519, 2.918, 1.897], [1.519, 8.726, 1.897], [1.519, 2.918, 1.897], [-1.519, 8.726, 1.897], [0.0, 2.961, 2.931], [-3.038, 2.961, 2.931], [3.038, 2.961, 2.931], [0.0, 8.769, 2.931], [0.0, 5.772, 3.02], [-3.038, 5.772, 3.02], [3.038, 5.772, 3.02], [0.0, 11.58, 3.02], [1.519, 5.814, 4.054], [-1.519, 5.814, 4.054], [4.557, 5.814, 4.054], [-4.557, 5.814, 4.054], [0.0, 2.826, 4.864], [3.038, 8.634, 4.864], [-3.038, 8.634, 4.864], [0.0, 8.634, 4.864], [1.519, 1.616, 4.931], [-1.519, 1.616, 4.931], [-1.519, 7.424, 4.931], [1.519, 7.424, 4.931], [1.518, 4.243, 5.089], [-1.518, 4.238, 5.076], [-1.515, 10.046, 5.08], [1.516, 10.044, 5.081], [-3.036, 3.037, 6.933], [3.052, 3.058, 6.904], [-0.011, 8.848, 6.941], [-0.002, 3.054, 6.916], [3.048, 5.687, 7.05], [0.014, 5.666, 7.089], [-1.511, 4.452, 7.012], [-4.566, 4.448, 7.021], [-3.03, 5.655, 7.036], [-0.026, 11.46, 7.044], [4.541, 4.449, 7.04], [1.54, 4.472, 7.038], [0.007, 7.284, 7.936], [3.059, 7.284, 7.941], [-3.001, 7.285, 7.846], [-0.049, 1.47, 7.856], [-1.508, 4.324, 8.964], [1.489, 10.14, 8.968], [1.535, 7.298, 9.02], [4.499, 4.339, 9.044], [-1.535, 7.295, 9.01], [1.594, 4.31, 9.014], [1.517, 1.499, 8.856], [-1.5, 1.493, 9.047], [-3.045, 4.375, 9.918], [-0.032, 10.173, 9.968], [0.039, 4.352, 9.914], [3.036, 4.362, 10.132], [1.506, 7.327, 10.928], [-1.51, 7.22, 10.947], [-0.012, 5.86, 11.013], [-4.582, 7.238, 10.696], [-3.135, 5.894, 11.045], [-1.481, 1.506, 11.022], [-0.008, 8.646, 11.075], [0.082, 0.117, 11.052], [-3.01, 2.946, 11.105], [0.06, 2.828, 11.088], [-3.116, 8.549, 11.143], [3.053, 5.964, 11.143], [1.351, 10.26, 13.004], [1.566, 7.384, 12.874], [-1.519, 6.913, 12.911], [-1.065, 4.355, 12.998], [-1.573, 1.558, 12.987], [-4.754, 6.615, 13.856], [3.015, 6.128, 13.299], [2.76, 2.596, 13.703], [-0.001, 7.436, 13.817], [-2.841, 4.15, 14.299], [-0.297, 9.212, 14.308], [0.505, 3.519, 14.496], [-0.481, 1.454, 15.055], [0.013, 6.561, 15.426], [3.169, 3.214, 15.863], [-3.318, 3.81, 16.129], [1.568, 4.969, 16.155], [-0.788, 8.665, 16.567], [-2.758, 1.796, 17.468], [4.748, 5.673, 18.195], [-5.07, 5.412, 17.317], [-0.269, 2.597, 18.21], [-3.961, 3.684, 18.7], [1.118, 7.01, 18.883], [-0.341, 9.169, 20.576], [-1.345, 5.285, 19.375], [-2.465, 1.646, 20.614], [2.246, 4.209, 19.896], [-4.844, 6.595, 20.184], [-3.251, 4.449, 21.836], [0.685, 6.369, 21.666], [-0.222, 3.42, 21.74], [-1.609, -0.478, 22.492], [-2.264, 7.178, 21.834], [-0.228, 8.816, 24.092], [-1.049, 5.343, 23.996], [-3.085, 1.972, 23.787], [2.33, 3.668, 23.683], [-5.124, 6.506, 23.394]]}, "structure_relaxed_in_r2scan": {"lattice_angstrom": [[6.077, 5.808, 0.0], [-6.077, 5.808, 0.0], [2.218, -2.144, 43.698]], "species": ["Zn", "Zn", "Zn", "Zn", "Ga", "Zn", "O", "La", "La", "La", "O", "O", "O", "O", "La", "O", "O", "O", "La", "Ga", "La", "Ga", "O", "O", "O", "O", "O", "O", "Ga", "Ga", "O", "O", "O", "Ga", "Ga", "Ga", "Ga", "Ga", "Ga", "O", "O", "O", "O", "O", "O", "O", "O", "Ga", "Ga", "Ga", "Ga", "Ga", "Ga", "O", "Ga", "Ga", "O", "O", "O", "O", "O", "O", "O", "O", "O", "O", "O", "O", "O", "O", "O", "Ga", "Ga", "Ga", "Ga", "Ga", "Ga", "Ga", "Ga", "O", "O", "O", "O", "O", "O", "O", "O", "Ga", "Ga", "Ga", "Ga", "Ga", "Ga", "Ga", "Ga", "O", "O", "O", "O", "O", "O", "O", "O", "O", "O", "O", "O", "O", "O", "O", "O", "Ga", "Ga", "Ga", "Ga", "Ga", "Ga", "Ga", "Ga", "O", "O", "O", "O", "O", "O", "O", "O", "Ga", "Ga", "Ga", "Ga", "Ga", "Ga", "Ga", "Ga", "O", "O", "O", "O", "O", "O", "O", "O", "O", "O", "O", "O", "O", "O", "Ga", "Ga", "O", "O", "Ga", "Ga", "Ga", "Ga", "Ga", "Ga", "O", "O", "O", "O", "O", "O", "O", "O", "Ga", "Ga", "Ga", "Ga", "Ga", "Ga", "O", "Ga", "O", "Ga", "O", "O", "O", "O", "O", "O", "La", "O", "O", "La", "O", "O", "Ga", "La", "Ga", "O", "O", "O", "La", "O", "O", "Zn", "La", "La", "Zn", "Ga", "Zn", "Zn", "Ga", "Zn", "La", "La", "La", "La", "La", "Zn", "Zn", "Zn", "Zn", "Zn", "La", "La", "La", "La", "La"], "cartesian_positions_angstrom": [[2.21, 7.662, -18.192], [-2.576, 4.542, -18.098], [-0.517, 8.213, -17.637], [0.83, 2.923, -17.805], [-2.492, 6.667, -16.74], [3.372, 3.462, -16.955], [0.18, 3.305, -15.863], [1.013, 5.466, -15.91], [-1.61, 1.927, -15.883], [-4.625, 4.47, -15.424], [2.765, 4.229, -15.106], [-3.278, 6.317, -14.882], [-0.215, 0.29, -14.824], [-2.514, 3.704, -14.396], [1.456, 2.298, -14.128], [0.222, 6.09, -13.81], [2.992, 6.894, -13.759], [0.49, 9.022, -13.644], [4.41, 4.633, -13.49], [1.274, 7.434, -13.12], [-1.865, 5.955, -13.073], [-2.251, 2.599, -12.888], [-2.696, 8.356, -12.875], [-0.401, 2.692, -12.691], [1.207, 7.334, -11.203], [1.615, 4.238, -11.077], [1.563, 1.6, -11.017], [-1.469, 9.953, -11.012], [0.128, 3.034, -10.926], [-2.975, 8.647, -10.937], [-1.474, 7.336, -10.877], [-1.45, 4.442, -10.873], [1.418, 10.082, -10.846], [-3.078, 3.24, -10.798], [-0.045, 8.766, -10.655], [4.561, 6.074, -10.245], [1.568, 5.808, -10.088], [-4.652, 5.912, -9.95], [-1.477, 5.897, -9.737], [3.058, 5.868, -9.031], [0.011, 2.902, -8.987], [-0.086, 0.036, -8.941], [-3.053, 2.891, -8.928], [-3.103, 5.856, -8.919], [3.053, 2.893, -8.929], [0.133, 5.872, -8.915], [0.0, 8.671, -8.793], [-1.497, 2.905, -7.909], [1.529, 2.926, -7.9], [-1.561, 8.759, -7.815], [1.541, 8.735, -7.799], [3.044, 5.746, -7.089], [-0.019, 11.55, -7.043], [-1.509, 4.533, -7.046], [-3.054, 5.744, -7.005], [0.038, 5.721, -7.007], [1.537, 4.506, -6.959], [4.54, 4.535, -6.917], [-4.559, 4.527, -6.925], [4.552, 7.169, -6.878], [-1.526, 7.141, -6.871], [-4.57, 7.167, -6.873], [1.545, 7.142, -6.848], [-3.032, 5.964, -5.036], [-0.001, 0.162, -5.041], [-0.006, 5.96, -5.042], [3.036, 5.968, -5.041], [-3.038, 8.578, -4.931], [0.0, 2.77, -4.931], [0.0, 8.578, -4.931], [3.038, 8.578, -4.931], [-1.519, 7.369, -4.864], [1.519, 1.561, -4.864], [1.519, 7.369, -4.864], [-1.519, 1.561, -4.864], [-3.038, 4.38, -4.054], [0.0, 10.188, -4.054], [0.0, 4.38, -4.054], [3.038, 4.38, -4.054], [-1.519, 4.423, -3.02], [-4.557, 4.423, -3.02], [1.519, 4.423, -3.02], [4.557, 4.423, -3.02], [-1.519, 7.234, -2.931], [-4.557, 7.234, -2.931], [1.519, 7.234, -2.931], [4.557, 7.234, -2.931], [0.0, 7.276, -1.897], [-3.038, 7.276, -1.897], [3.038, 7.276, -1.897], [0.0, 1.469, -1.897], [-1.519, 4.288, -1.087], [1.519, 10.096, -1.087], [1.519, 4.288, -1.087], [-1.519, 10.096, -1.087], [0.0, 3.079, -1.02], [-3.038, 3.079, -1.02], [3.038, 3.079, -1.02], [0.0, 8.886, -1.02], [0.0, 5.69, -0.913], [-3.038, 5.69, -0.913], [3.038, 5.69, -0.913], [0.0, 11.498, -0.913], [-1.519, 4.504, 0.913], [-4.557, 4.504, 0.913], [1.519, 4.504, 0.913], [4.557, 4.504, 0.913], [-1.519, 7.116, 1.02], [-4.557, 7.116, 1.02], [1.519, 7.116, 1.02], [4.557, 7.116, 1.02], [0.0, 5.907, 1.087], [-3.038, 5.907, 1.087], [3.038, 5.907, 1.087], [0.0, 0.099, 1.087], [-1.519, 2.918, 1.897], [1.519, 8.726, 1.897], [1.519, 2.918, 1.897], [-1.519, 8.726, 1.897], [0.0, 2.961, 2.931], [-3.038, 2.961, 2.931], [3.038, 2.961, 2.931], [0.0, 8.769, 2.931], [0.0, 5.772, 3.02], [-3.038, 5.772, 3.02], [3.038, 5.772, 3.02], [0.0, 11.58, 3.02], [1.519, 5.814, 4.054], [-1.519, 5.814, 4.054], [4.557, 5.814, 4.054], [-4.557, 5.814, 4.054], [0.0, 2.826, 4.864], [3.038, 8.634, 4.864], [-3.038, 8.634, 4.864], [0.0, 8.634, 4.864], [1.519, 1.616, 4.931], [-1.519, 1.616, 4.931], [-1.519, 7.424, 4.931], [1.519, 7.424, 4.931], [1.519, 4.234, 5.049], [-1.518, 4.231, 5.039], [-1.518, 10.036, 5.042], [1.516, 10.035, 5.043], [-3.036, 3.034, 6.887], [3.05, 3.056, 6.866], [-0.01, 8.847, 6.893], [-0.004, 3.051, 6.875], [3.048, 5.687, 6.988], [0.013, 5.674, 7.019], [-1.515, 4.46, 7.006], [-4.565, 4.455, 7.011], [-3.036, 5.668, 6.974], [-0.021, 11.468, 6.98], [4.544, 4.454, 7.039], [1.538, 4.474, 7.029], [0.005, 7.28, 7.921], [3.058, 7.275, 7.925], [-3.012, 7.28, 7.847], [-0.046, 1.462, 7.854], [-1.507, 4.331, 8.928], [1.486, 10.148, 8.931], [1.532, 7.296, 8.975], [4.506, 4.345, 9.003], [-1.533, 7.294, 8.965], [1.592, 4.317, 8.969], [1.512, 1.497, 8.847], [-1.505, 1.483, 9.0], [-3.048, 4.369, 9.905], [-0.03, 10.171, 9.964], [0.039, 4.341, 9.897], [3.038, 4.365, 10.105], [1.516, 7.344, 10.915], [-1.51, 7.202, 10.934], [-0.0, 5.866, 10.947], [-4.577, 7.238, 10.721], [-3.125, 5.905, 10.971], [-1.483, 1.508, 11.026], [-0.016, 8.629, 11.017], [0.075, 0.117, 11.016], [-3.012, 2.906, 11.024], [0.053, 2.824, 11.039], [-3.102, 8.552, 11.096], [3.053, 5.965, 11.098], [1.289, 10.334, 13.137], [1.562, 7.392, 12.846], [-1.512, 6.882, 12.861], [-1.033, 4.378, 13.041], [-1.57, 1.569, 12.964], [-4.717, 6.733, 13.68], [3.021, 6.172, 13.307], [2.852, 2.692, 13.723], [-0.006, 7.428, 13.785], [-2.834, 4.151, 14.257], [-0.461, 9.174, 14.198], [0.57, 3.587, 14.473], [-0.416, 1.508, 15.07], [-0.003, 6.556, 15.378], [3.189, 3.299, 15.858], [-3.417, 3.806, 16.102], [1.557, 4.994, 16.235], [-0.777, 8.68, 16.564], [-2.658, 1.851, 17.454], [4.729, 5.708, 18.282], [-5.105, 5.435, 17.252], [-0.166, 2.467, 18.201], [-4.009, 3.642, 18.601], [1.148, 6.934, 18.843], [-0.249, 9.167, 20.546], [-1.329, 5.142, 19.476], [-2.462, 1.734, 20.65], [2.204, 4.162, 20.201], [-4.852, 6.469, 20.234], [-3.323, 4.403, 21.949], [0.717, 6.4, 21.821], [-0.198, 3.348, 21.942], [-1.684, -0.598, 22.586], [-2.275, 7.296, 21.862], [-0.011, 8.865, 24.173], [-1.168, 5.318, 24.047], [-3.005, 1.862, 23.893], [2.291, 3.595, 24.042], [-5.087, 6.572, 23.491]]}}], "notes_on_the_results": {"notes": ["in cell 1 one or more of the contact's atoms have at least four O neighbours, as in their oxide, which the mixed layer's thickness can miss; the barrier is that of this reacted interface", "in cell 1 the two interfaces together hold much more O than the semiconductor's formula gives, as the search could add and remove atoms; a real contact with less O to draw on could have another barrier", "at electron barriers under 0.31 eV the Fermi level is inside r²SCAN's own conduction band, whose electrons may hold the barrier up", "in its cell the two crystals have mixed, so the interface isn't abrupt: the barrier there is that of the mixed layer found, and not of the contact's own crystal and face, and the interface energy includes the heat of that reaction, as far as this thin cell and short search let it go", "the search could add or remove atoms at the chemical potentials given, as if from a reservoir, and the interface energy includes what that gained; had the two crystals been their only source, with pure elements left over, the same cells would give −2.37 J/m², or less if those elements reacted in turn", "the valence edge is the highest level on the k-mesh, without spin–orbit coupling, so the gap and the hole barrier may be a little over this method's converged values"]}, "run_times": ["structure search with the learned potential PET-MAD (222 atoms): 1,069 s on 16 vCPUs (AMD EPYC).", "r²SCAN relaxation (222 atoms): 1,090 s on 16 vCPUs (Intel Xeon).", "r²SCAN single point (222 atoms): 1,040 s on 60 vCPUs (Intel Xeon)."]}